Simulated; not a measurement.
{"step": "Ni(iPr-amd)2* → Ni(iPr-amd)* + iPr-amd*", "abbreviations": {"iPr-amd": "N,N'-diisopropylacetamidinate, C8H17N2"}, "face": "NiSi(010)", "about": "Part of a network of reactions for the thermal atomic layer deposition of NiSi on itself. The slab was cut from the crystal at rev-vdW-DF2's lattice (a = 5.156, b = 3.364, c = 5.600 Å), and is 6.7 Å thick, with its lowest 40% of atoms held and Ni and Si outermost. In rev-vdW-DF2 its surface energy is 16% above that of the lowest face that was tried, (111), at chemical potentials midway between those of the film's equilibria with its two neighbouring solids. In rev-vdW-DF2's tests of this slab with Cl, CO and an adatom, a finer k-mesh than the energies' moved an energy of adsorption by up to 0.01 eV (0.9%), a wider cell (where the site was the same) by 0.05 eV (3.9%), and more held layers by 0.03 eV (2.3%), where the percentages are of those energies' mean size. Large adsorbates in the wide cell also shift the top atoms sideways, by up to 0.5 Å, which those tests don't cover. ", "method": "Plane-wave PAW DFT in our DFT code. rev-vdW-DF2 made the structures and vibrations, from starts that learned potentials proposed, and r²SCAN+rVV10, optB88-vdW and RPBE are single points on those structures. optB88-vdW is close kin to rev-vdW-DF2, so their agreement shows little, and RPBE has no dispersion, so it binds large fragments too weakly. A star marks what is adsorbed. Each fragment is alone in its cell on a clean face, where a film that grows is crowded and rough. Energies are electronic, with no zero-point energy unless they say so. The slab is Ni60Si60, with its lowest 48 atoms held, in a cell of 1.73 nm² by 25 Å, with a dipole correction. Its k-mesh is 2×2 shifted for structures and 3×3 shifted for energies, which are extrapolated from a Gaussian smearing of 0.2 eV. Each energy had a search for lower electronic states. rev-vdW-DF2's also tested for a magnet, and the other methods have spin only where it found one. Wavenumbers are with the slab held still, so by the reduced mass the stretch of a bond to one of its atoms is too low, by up to about half where that atom is much the lighter. Reactants and products are each at their lowest found, and apart, from runs that aren't among those timed here. For a metal complex that any cycle doses, a whole silane, H2, O2, O3 and N2O, that is only among the forms in which it lands from the gas. Free molecules and solids were relaxed in rev-vdW-DF2 too, in cells and meshes of their own, and each method has one cutoff for them and the slab. Atoms count as bonded within 1.22 times the sum of their covalent radii plus 0.1 Å, and hollows of different stacking aren't told apart.", "search": "The learned potential PET-MAD began 32 scans, and refined the lowest, which it also tried at 24 other places. Another learned potential climbed from 32 copies of the lowest tops. A second search began from a low pose of Ni(iPr-amd)2* that DFT had relaxed. DFT tried 5 of the lowest paths, and a lower one may exist. Moves between sites and conformers are taken to be faster than the step. One calculator jumped between all these structures, which is the likely cause of any warning on its trajectory's energy.", "known_errors": ["Against 15 barriers of small molecules on Ru, Rh, Ir and NiAl, derived from measurements (three are those of functionals that match molecular beams, one of them RPBE), the mean absolute error was 0.41 eV (46% of the mean size) in rev-vdW-DF2, 0.50 (55%) in r²SCAN+rVV10, 0.35 (39%) in optB88-vdW and 0.16 (18%) in RPBE. On average rev-vdW-DF2 put the 7 from the gas 0.56 eV (77%) too low, the 5 splittings on the surface 0.29 eV (31%) too low and the 3 recombinations 0.28 eV (22%) too high. In rev-vdW-DF2, 29 differences between them of over 0.2 eV (0.87 on average) were 58% off, and 86% had the right sign. So rev-vdW-DF2 missed our pass mark (0.2 eV and 25%, with differences under 50% off and 85% right in sign). RPBE met it. Trends between faces are barely tested. No measured case had a halogen, a precursor or a large ligand, or was on Mo or a silicide.", "In all 26 whole reactions that were checked against tabulated enthalpies (of metal halides, carbonyls and RuO₄), all four methods put the way from the gaseous precursor to the film too far uphill, by a mean 1.6 to 1.9 eV a molecule (47% to 57% of the mean size). Their spread doesn't show this error, and how it's shared among the steps is unknown.", "A random 162 steps were searched again on PET-MAD alone, about three times as hard and from another seed. In rev-vdW-DF2 its top was over 0.1 eV lower (about 14% of a typical barrier) in 24, and that much higher in 11. Only 10 of the lower ones were converged saddles that lead to the products, and those were at most 0.5 eV lower.", "As a test of the program alone, VASP made r²SCAN+rVV10 single points on the same structures for 1099 steps of smaller fragments without spin. Its barriers differed from our DFT code's by a mean 0.004 eV (0.6% of their mean size), and by at most 0.03."], "outcome": "The top is a saddle that was converged on DFT's forces, with a negative curvature along its mode. DFT relaxations from its two sides gave the structures before and after it. Those could stop at 0.05 eV/Å, so either may be a shelf and no true minimum.", "top_above_the_reactants_eV": {"rev-vdW-DF2": 0.11, "r²SCAN+rVV10": 0.02, "optB88-vdW": 0.29}, "top_above_the_free_molecule_eV": {"rev-vdW-DF2": -4.13, "r²SCAN+rVV10": -4.62, "optB88-vdW": -4.12, "signs": "agree"}, "reaction_energy_eV": {"rev-vdW-DF2": -2.22, "r²SCAN+rVV10": -2.45, "optB88-vdW": -1.96, "signs": "agree"}, "rates": {"about": "By transition-state theory, at kT/h over the highest in free energy of the top and the two sides, with no tunnelling, diffusion or count of equivalent paths. Where two fragments meet, a constant is per site, and is to be multiplied by both coverages. The adsorbate's atoms vibrate harmonically on a rigid slab, with imaginary modes and those under 50 cm⁻¹ raised to that, which understates the entropy of what is loosely bound.", "°C": [200, 300, 400], "forward": {"rev-vdW-DF2_zero_point_change_to_the_top_eV": 0.03, "rev-vdW-DF2_prefactor_over_the_top_at_300_°C_per_s": "1.1e+12", "log10_rate_constant_per_s": {"rev-vdW-DF2": [10.6, 10.8, 11.0], "r²SCAN+rVV10": [11.6, 11.7, 11.7], "optB88-vdW": [8.6, 9.2, 9.6], "RPBE": [13.0, 12.9, 12.8], "range": [4.4, 3.7, 3.2], "range_without_RPBE": [3.0, 2.5, 2.1]}}, "backward": {"rev-vdW-DF2_zero_point_change_to_the_top_eV": -0.01, "rev-vdW-DF2_prefactor_over_the_top_at_300_°C_per_s": "1.1e+11", "log10_rate_constant_per_s": {"rev-vdW-DF2": [-13.7, -9.4, -6.4], "r²SCAN+rVV10": [-15.1, -10.6, -7.4], "optB88-vdW": [-12.8, -8.7, -5.8], "RPBE": [-20.1, -14.6, -10.8], "range": [7.3, 5.9, 5.0], "range_without_RPBE": [2.3, 1.9, 1.6]}}, "from_the_gas": {"about": "Of an ideal gas that is trapped at every collision, and then either leaves or takes this step, on 15 sites a nm².", "collisions_per_site_and_s_at_10_Pa": [4400.0, 4000.0, 3700.0], "log10_chance_per_collision": {"rev-vdW-DF2": [0.0, 0.0, 0.0], "r²SCAN+rVV10": [0.0, 0.0, 0.0], "optB88-vdW": [0.0, 0.0, 0.0], "RPBE": [-3.3, -4.5, -5.4], "range": [3.3, 4.5, 5.4], "range_without_RPBE": [0.0, 0.0, 0.0]}}}, "in_rev-vdW-DF2": {"apart": {"Ni(iPr-amd)2*": "Ni to 1 Ni and 2 Si; N to 1 Si; N to 2 Si", "Ni(iPr-amd)*": "Ni to 3 Ni and 3 Si; N to 1 Ni; N to 1 Si", "iPr-amd*": "N to 1 Si (×2)"}, "along_the_path": {"before": {"eV_against_the_top_on_the_structures_mesh": -0.01, "parting_Ni1–N18_Å": 2.06, "bonded": "Ni to 2 Ni and 2 Si; N to 1 Si (×2); H to 1 Ni"}, "top": {"eV_against_the_top_on_the_structures_mesh": 0.0, "parting_Ni1–N18_Å": 2.11, "bonded": "Ni to 2 Ni and 2 Si; N to 1 Si (×2); H to 1 Ni"}, "after": {"eV_against_the_top_on_the_structures_mesh": -0.77, "parting_Ni1–N18_Å": 3.19, "bonded": "Ni to 3 Ni and 3 Si; N to 1 Si (×2); N to 1 Ni"}}, "at_the_top": {"bonds_to_the_slab_Å": {"Ni1–Si(s)": [2.29, 2.5], "Ni1–Ni(s)": [2.47, 2.69], "N7–Si(s)": [1.86], "N34–Si(s)": [1.86], "H44–Ni(s)": [1.82]}, "own_bonds_Å": {"C2–C6": 1.51, "C6–N7": 1.36, "N7–C8": 1.49, "C8–C10": 1.53, "C8–C14": 1.54, "Ni1–N18": 2.11, "C6–N18": 1.33, "N18–C19": 1.49, "C19–C21": 1.53, "C19–C25": 1.52, "C29–C33": 1.51, "C33–N34": 1.39, "N34–C35": 1.5, "C35–C37": 1.53, "C35–C41": 1.52, "Ni1–N45": 1.99, "C33–N45": 1.32, "N45–C46": 1.5, "C46–C48": 1.52, "C46–C52": 1.54}, "bader_charge_e": -1.27, "bader_charges_e": {"Ni1": 0.22, "C2": 0.02, "C6": 0.97, "N7": -1.38, "C8": 0.32, "C10": 0.02, "C14": -0.0, "N18": -1.08, "C19": 0.34, "C21": 0.02, "C25": 0.01, "C29": -0.01, "C33": 0.95, "N34": -1.34, "C35": 0.32, "C37": 0.02, "C41": -0.03, "N45": -1.09, "C46": 0.31, "C48": 0.01, "C52": 0.03}, "work_function_eV": {"clean": 5.02, "with_it": 3.4}, "d_band_centre_of_the_bonded_atoms_when_clean_eV": -1.94, "largest_move_of_a_slab_atom_Å": 0.5, "wavenumbers_cm-1": "34 54 60 68 80 90 97 108 115 117 126 133 138 150 153 164 172 182 190 191 195 199 202 219 227 232 237 239 248 260 268 283 293 301 314 329 335 373 385 391 409 417 430 432 450 460 477 493 507 519 525 569 585 649 677 789 803 805 825 842 866 879 893 903 907 914 920 923 933 945 954 969 992 998 1000 1003 1034 1083 1092 1092 1099 1104 1112 1119 1125 1139 1153 1155 1161 1248 1275 1282 1289 1294 1301 1305 1315 1326 1336 1338 1341 1343 1351 1355 1360 1361 1366 1369 1395 1397 1403 1409 1413 1417 1419 1421 1422 1425 1433 1435 1438 1442 1446 1447 1450 1455 1463 1467 1474 1481 1512 2648 2803 2803 2890 2906 2918 2919 2921 2925 2937 2949 2955 2955 2958 2962 2981 2981 2987 2998 3009 3009 3014 3014 3015 3016 3021 3025 3041 3044 3051 3064 3069 3069 3110"}}, "notes": ["In RPBE the top lies below the reactants or the products, so the barrier is only the rise to the higher of those."], "doubts": ["Some of these results are doubtful; see the notes after them."], "notes_on_the_results": {"doubts": ["On a rigid slab the saddle has no imaginary mode, so its lowest one is left out of the rates.", "The top moves distant atoms of the slab by up to 0.43 Å, so its energy may include a change of the face itself."]}, "run_times": ["a search for a fragment's poses with the learned potential PET-MAD (175 atoms): 3,067 s on 16 vCPUs (AMD EPYC).", "a search for a step's saddles with the learned potential PET-MAD, 3 runs (175 atoms): 4,846 to 6,773 s each on 16 vCPUs (AMD EPYC 9755, Intel Xeon).", "rev-vdW-DF2 search for a saddle and its ends in our DFT code, with the learned potential PET-MAD choosing the steps, 3 runs (175 atoms): 2,114 to 15,887 s each on 16 vCPUs (AMD EPYC, AMD EPYC 9755).", "rev-vdW-DF2 relaxation of a slab in our DFT code (120 atoms): 128 s on 16 vCPUs (Intel Xeon).", "rev-vdW-DF2 single point on a slab in our DFT code, with a search for lower electronic states, 3 runs (120 to 175 atoms): 95 to 1,342 s each on 16 vCPUs (AMD EPYC 9755, Intel Xeon).", "r²SCAN+rVV10 single point on a slab in our DFT code, with a search for lower electronic states, 2 runs (120 to 175 atoms): 472 to 678 s each on 16 vCPUs (AMD EPYC 9755, Intel Xeon).", "optB88-vdW single point on a slab in our DFT code, with a search for lower electronic states, 2 runs (120 to 175 atoms): 124 to 260 s each on 16 vCPUs (AMD EPYC, AMD EPYC 9755).", "RPBE single point on a slab in our DFT code, with a search for lower electronic states, 2 runs (120 to 175 atoms): 119 to 215 s each on 16 vCPUs (AMD EPYC 9755, Intel Xeon).", "searches for saddles and their ends with a learned potential, and not DFT (175 atoms): 55 s on one shared H100.", "rev-vdW-DF2 force constants of an adsorbate by finite differences in our DFT code, 10 runs (175 atoms): 2,228 to 2,962 s each on 16 vCPUs (AMD EPYC 9755)."]}